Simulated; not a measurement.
{"material": "amorphous Ta₀.₇Si₀.₃O₂.₃₅ on monolayer MoS₂", "family": "amorphous insulators on monolayer channels", "design": {"channel": "MoS2", "host": "Ta", "guest": "Si", "share": 0.3, "nitrogen": 0}, "what": "one cell of amorphous Ta₀.₇Si₀.₃O₂.₃₅", "formula": "Ta22O73Si9", "method": "Quenched from the melt with the learned potential PET-MAD, which also gave the vibrations, and relaxed with its cell in r²SCAN (our DFT code). The gap with vibrations is from one snapshot, so its difference from the gap at rest is noisy. A gap is at Γ. It passes over one filled level for every 20 anions, and up to as many empty ones that are spread over fewer than ten atoms. The optical permittivity is from r²SCAN in VASP.", "check_against_measurements": {"summary": "This method failed its check, against 20 barriers for holes by photoemission on MoS₂ and WS₂ of one or more layers. A change of insulator was 1.31 eV off (root mean square), where 0.5 was allowed and predicting no change gives 1.28. The values were 1.0 eV off, and the worst, one each of TiO₂ and ZnO, 2.5 eV. Three changes of channel on silica were 0.95 eV off, against 0.57. Six conduction edges by internal photoemission were from 0.4 eV too low to 1.4 eV too high. These figures are from before hydrogen was tethered to the anions in the melt. The channel's gap, which the barrier for electrons subtracts, is unchecked, as are the density, the permittivity and the bonds.", "properties": {}}, "caveats": ["By our own rule, a cell is partly crystallised if its cations' strongest Bragg peak is over half a perfect crystal's. Glassy ones have 0.15 to 0.4 of it, and some lie between.", "The hybrid's gaps of these glasses can miss those of real films by about 2 eV either way. Silica's is 9.9 eV against a measured 8.9 (Afanas'ev and Stesmans, 2000)."], "quench_ps": 13.8, "partly_crystallised": false, "density_g_cm3": 5.638, "optical_permittivity_zz": 3.346, "gap_ev": {"r2scan": 4.128, "hse06": 5.24, "dielectric_dependent_pbe0": 6.48, "dielectric_dependent_pbe0_with_vibrations": 6.088}, "cations": {"Si": {"anions_around": 4.111, "median_bond_angstrom": 1.621}, "Ta": {"anions_around": 5.455, "median_bond_angstrom": 1.936}}, "largest_force_left_ev_angstrom": 0.054, "structure_from_learned_potential": {"lattice_angstrom": [[11.75, 0.0, 0.0], [0.0, 11.75, 0.0], [0.0, 0.0, 11.75]], "sites_fractional": [["O", 0.9906, 0.3979, 0.3669], ["O", 0.5726, 0.6622, 0.6359], ["Ta", 0.6077, 0.1831, 0.0348], ["O", 0.9983, 0.5568, 0.5624], ["Si", 0.3058, 0.9567, 0.5854], ["O", 0.3243, 0.541, 0.8858], ["O", 0.3247, 0.7167, 0.7022], ["O", 0.552, 0.9777, 0.2596], ["O", 0.1269, 0.6158, 0.0189], ["O", 0.8033, 0.6459, 0.6396], ["O", 0.6977, 0.2816, 0.8972], ["O", 0.2022, 0.8315, 0.8817], ["Ta", 0.4339, 0.1916, 0.456], ["O", 0.5265, 0.0633, 0.487], ["O", 0.4973, 0.2536, 0.6075], ["Ta", 0.003, 0.98, 0.1706], ["Ta", 0.8095, 0.7163, 0.201], ["O", 0.8082, 0.443, 0.5452], ["Ta", 0.4777, 0.7509, 0.7216], ["O", 0.12, 0.6191, 0.7867], ["Ta", 0.1878, 0.2095, 0.6185], ["O", 0.3455, 0.9398, 0.1698], ["Si", 0.8509, 0.0757, 0.9574], ["Si", 0.2997, 0.4377, 0.4856], ["O", 0.8789, 0.0684, 0.8242], ["Ta", 0.7133, 0.0093, 0.2561], ["O", 0.3391, 0.9889, 0.954], ["O", 0.5004, 0.6652, 0.8539], ["O", 0.924, 0.9808, 0.0264], ["O", 0.3926, 0.1233, 0.3113], ["O", 0.9208, 0.647, 0.1006], ["O", 0.4435, 0.8964, 0.6037], ["O", 0.0652, 0.1343, 0.6753], ["Si", 0.5543, 0.9871, 0.5965], ["O", 0.5747, 0.3299, 0.0821], ["O", 0.2788, 0.2574, 0.7345], ["Ta", 0.0695, 0.5149, 0.9007], ["Si", 0.4381, 0.0376, 0.2107], ["O", 0.404, 0.4835, 0.4089], ["O", 0.1575, 0.3536, 0.2273], ["O", 0.1963, 0.8898, 0.638], ["Si", 0.7833, 0.9387, 0.526], ["Si", 0.107, 0.4501, 0.3115], ["O", 0.3003, 0.2964, 0.4837], ["Ta", 0.2808, 0.8663, 0.0381], ["O", 0.608, 0.5012, 0.4773], ["O", 0.0749, 0.5631, 0.2443], ["Ta", 0.961, 0.3991, 0.5229], ["O", 0.313, 0.4731, 0.6205], ["O", 0.7656, 0.4394, 0.0413], ["O", 0.1601, 0.4037, 0.8338], ["O", 0.5545, 0.0674, 0.7075], ["Ta", 0.6902, 0.5319, 0.6099], ["Ta", 0.0683, 0.6915, 0.1486], ["O", 0.7251, 0.205, 0.6804], ["O", 0.9165, 0.4977, 0.8698], ["O", 0.8579, 0.0233, 0.6004], ["O", 0.2891, 0.0929, 0.5351], ["O", 0.6835, 0.1487, 0.179], ["Ta", 0.9399, 0.7084, 0.5721], ["O", 0.0893, 0.1147, 0.1292], ["O", 0.8207, 0.6557, 0.337], ["O", 0.1981, 0.7439, 0.2573], ["Ta", 0.8495, 0.3463, 0.9286], ["Ta", 0.1174, 0.2708, 0.0924], ["O", 0.4591, 0.3685, 0.8053], ["O", 0.7409, 0.8668, 0.1938], ["O", 0.0664, 0.7584, 0.4666], ["O", 0.5848, 0.4749, 0.2616], ["O", 0.2422, 0.268, 0.0147], ["Ta", 0.8861, 0.1589, 0.6864], ["O", 0.7145, 0.0654, 0.9789], ["Ta", 0.1661, 0.8409, 0.3767], ["Si", 0.5325, 0.4409, 0.3823], ["O", 0.8815, 0.0431, 0.2426], ["Ta", 0.169, 0.769, 0.7461], ["O", 0.5256, 0.302, 0.3867], ["Ta", 0.626, 0.4877, 0.1076], ["O", 0.0212, 0.3785, 0.0122], ["O", 0.5134, 0.1674, 0.8815], ["O", 0.9662, 0.8152, 0.2147], ["Ta", 0.5893, 0.2617, 0.7414], ["O", 0.6635, 0.9064, 0.5915], ["O", 0.6484, 0.4222, 0.7145], ["Ta", 0.316, 0.418, 0.7744], ["O", 0.4775, 0.1063, 0.096], ["O", 0.1286, 0.8569, 0.0858], ["O", 0.1024, 0.9682, 0.3114], ["O", 0.8892, 0.2044, 0.0039], ["O", 0.109, 0.3435, 0.5845], ["O", 0.8504, 0.8246, 0.4988], ["O", 0.3605, 0.7274, 0.0201], ["Si", 0.4166, 0.6177, 0.9526], ["O", 0.7387, 0.0044, 0.4128], ["O", 0.6865, 0.6371, 0.131], ["Ta", 0.4388, 0.0271, 0.8318], ["O", 0.1902, 0.4825, 0.4168], ["O", 0.9023, 0.2948, 0.7846], ["O", 0.3288, 0.0248, 0.7225], ["O", 0.4935, 0.5423, 0.0354], ["O", 0.295, 0.8939, 0.4545], ["O", 0.5071, 0.8827, 0.82], ["O", 0.0092, 0.7792, 0.6943], ["O", 0.9144, 0.248, 0.5496]]}, "structure_after_r2scan": {"lattice_angstrom": [[11.523, 0.095, -0.312], [0.095, 11.685, -0.146], [-0.312, -0.146, 11.827]], "sites_fractional": [["O", 0.9726, 0.3883, 0.3559], ["O", 0.5686, 0.6593, 0.6496], ["Ta", 0.6151, 0.189, 0.033], ["O", 0.9971, 0.5425, 0.5622], ["Si", 0.3055, 0.9515, 0.5766], ["O", 0.3227, 0.5417, 0.8924], ["O", 0.3142, 0.7169, 0.7051], ["O", 0.561, 0.979, 0.2469], ["O", 0.1212, 0.6187, 0.0135], ["O", 0.799, 0.6482, 0.615], ["O", 0.7047, 0.2835, 0.9072], ["O", 0.1736, 0.8475, 0.8706], ["Ta", 0.432, 0.1842, 0.45], ["O", 0.52, 0.0526, 0.4908], ["O", 0.4985, 0.2474, 0.6091], ["Ta", 0.0166, 0.9786, 0.1835], ["Ta", 0.829, 0.7168, 0.2391], ["O", 0.8005, 0.4359, 0.5383], ["Ta", 0.4694, 0.7506, 0.7293], ["O", 0.1116, 0.6277, 0.783], ["Ta", 0.1956, 0.1974, 0.6196], ["O", 0.3465, 0.9468, 0.1513], ["Si", 0.8669, 0.0797, 0.9637], ["Si", 0.2916, 0.4303, 0.4812], ["O", 0.8979, 0.0692, 0.8339], ["Ta", 0.7235, 0.0182, 0.2647], ["O", 0.3193, 0.0056, 0.9401], ["O", 0.5011, 0.6673, 0.8612], ["O", 0.9291, 0.9796, 0.0381], ["O", 0.3975, 0.124, 0.2992], ["O", 0.9128, 0.6717, 0.1108], ["O", 0.444, 0.8915, 0.6105], ["O", 0.0737, 0.1321, 0.6824], ["Si", 0.555, 0.9822, 0.6027], ["O", 0.579, 0.3373, 0.0817], ["O", 0.2865, 0.2636, 0.7349], ["Ta", 0.0643, 0.5223, 0.888], ["Si", 0.4435, 0.0409, 0.1958], ["O", 0.3909, 0.4746, 0.4021], ["O", 0.1402, 0.3405, 0.217], ["O", 0.1932, 0.8945, 0.6291], ["Si", 0.7859, 0.945, 0.525], ["Si", 0.0905, 0.4364, 0.3026], ["O", 0.3009, 0.2891, 0.4819], ["Ta", 0.2667, 0.8786, 0.0193], ["O", 0.5946, 0.5082, 0.4792], ["O", 0.0672, 0.5516, 0.2331], ["Ta", 0.9553, 0.3894, 0.5143], ["O", 0.307, 0.4738, 0.6142], ["O", 0.7638, 0.4567, 0.042], ["O", 0.1553, 0.4087, 0.8251], ["O", 0.5553, 0.0602, 0.7159], ["Ta", 0.6876, 0.5303, 0.6101], ["Ta", 0.077, 0.6859, 0.1506], ["O", 0.7285, 0.1962, 0.6919], ["O", 0.9027, 0.5082, 0.8588], ["O", 0.8683, 0.017, 0.6104], ["O", 0.2873, 0.084, 0.5193], ["O", 0.6903, 0.1541, 0.1823], ["Ta", 0.9318, 0.6949, 0.5336], ["O", 0.0961, 0.1076, 0.1407], ["O", 0.8764, 0.6447, 0.3726], ["O", 0.212, 0.7273, 0.2547], ["Ta", 0.8539, 0.3628, 0.9283], ["Ta", 0.0904, 0.2598, 0.0791], ["O", 0.465, 0.3826, 0.8009], ["O", 0.7571, 0.8624, 0.2232], ["O", 0.0811, 0.7413, 0.4661], ["O", 0.5738, 0.4643, 0.265], ["O", 0.2085, 0.2487, 0.9965], ["Ta", 0.8946, 0.1568, 0.6949], ["O", 0.7281, 0.0754, 0.9809], ["Ta", 0.1657, 0.8265, 0.3708], ["Si", 0.5238, 0.435, 0.383], ["O", 0.8915, 0.0434, 0.2541], ["Ta", 0.1499, 0.7779, 0.7311], ["O", 0.5292, 0.2966, 0.3964], ["Ta", 0.6281, 0.4926, 0.1196], ["O", 0.0125, 0.3977, 0.007], ["O", 0.5133, 0.1769, 0.88], ["O", 0.9959, 0.8096, 0.25], ["Ta", 0.5918, 0.2641, 0.7422], ["O", 0.6699, 0.9066, 0.5883], ["O", 0.6585, 0.4191, 0.7162], ["Ta", 0.3148, 0.425, 0.7688], ["O", 0.4827, 0.1088, 0.0846], ["O", 0.1253, 0.8559, 0.0902], ["O", 0.1231, 0.9728, 0.3204], ["O", 0.9164, 0.2104, 0.0105], ["O", 0.1089, 0.3253, 0.5722], ["O", 0.8483, 0.8337, 0.4759], ["O", 0.3509, 0.7401, 0.0087], ["Si", 0.4152, 0.6264, 0.9549], ["O", 0.7385, 0.0287, 0.4219], ["O", 0.7027, 0.6273, 0.1911], ["Ta", 0.4292, 0.0378, 0.831], ["O", 0.1748, 0.4694, 0.412], ["O", 0.9081, 0.2954, 0.7944], ["O", 0.322, 0.0396, 0.7101], ["O", 0.4991, 0.5661, 0.0498], ["O", 0.299, 0.8743, 0.4539], ["O", 0.4897, 0.8873, 0.83], ["O", 0.9971, 0.7796, 0.6653], ["O", 0.9085, 0.2429, 0.5581]]}, "run_times": ["r²SCAN and HSE06 on the channel in our DFT code, 2 runs (3 to 12 atoms): 8 to 30 s each on 16 vCPUs (AMD EPYC, Intel Xeon).", "melt, quench and vibrations of the glass with PET-MAD, 6 runs (104 atoms): 1,249 to 1,874 s each on 4 vCPUs (AMD EPYC, Intel Xeon).", "r²SCAN relaxation of the glass in our DFT code, 6 runs (104 atoms): 142 to 403 s each on 16 vCPUs (AMD EPYC, Intel Xeon).", "levels of the glass in our DFT code, once with HSE06 and twice with dielectric-dependent PBE0, 6 runs (104 atoms): 232 to 567 s each on 16 vCPUs (AMD EPYC, Intel Xeon).", "melt and quench of the film with PET-MAD, 16 runs (126 atoms): 1,244 to 2,056 s each on 4 vCPUs (AMD EPYC, Intel Xeon).", "relaxation of the sheet on the film with PET-MAD and D3, 16 runs (162 atoms): 260 to 736 s each on 4 vCPUs (AMD EPYC, Intel Xeon).", "r²SCAN+rVV10 relaxation of the stack in our DFT code, 16 runs (162 atoms): 72 to 241 s each on 16 vCPUs (AMD EPYC, Intel Xeon)."]}